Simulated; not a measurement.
{"formula": "KV(SO4)2", "space_group": "C2/m", "property": "magnetocrystalline anisotropy and orbital moments", "method": {"name": "r²SCAN with spin–orbit coupling, in the projected form, by second variation", "program": "dft", "known_error": "Our tests hardly cover such a crystal, and so don't give its error. r²SCAN has no unique form for spins that can tilt. On 60 random magnets with small cells, in the DFT code but with older PAW data and coarser k-meshes, the spin–orbit part in its multicollinear form, which we trust less, differed from the projected form's by a median of 21%, and had the other sign for 6. In the projected form, second variation came within 10% of self-consistent runs for 56 of the 58 of those that had both."}, "notes": ["These values belong to the calculated collinear order, which may well not be the real one, and another order would have others.", "In the calculated order, spins are opposed in half of the V–V pairs at 4.85 Å and in all at 5.17 Å. The real crystal's pattern can be another.", "Spin–orbit coupling is added to the collinear state by second variation. In r²SCAN the spin moments within atomic spheres are V ±1.55 μB. This calculation leaves out the U, so its moments and gap differ from the ground state's. Without spin–orbit coupling, and on a rough k-mesh, the gap is about 1.0 eV.", "The anisotropy is for 0 K, and includes the dipolar energy. We haven't tested the orbital moments against measurements.", "The remaining notes are on the crystal's structure and ground state.", "In our tests on oxides, the gap in r²SCAN with a U missed measured ones by 0.5 eV on average, and was about as often too wide as too narrow.", "r²SCAN+U can choose the wrong magnetic order, or give one to a crystal that really has none."], "caution": "Some of these results are doubtful; see the notes after them.", "values": {"anisotropy_constant_MJ_per_m3": 0.018, "anisotropy_energy_meV_per_magnetic_atom": 0.018, "easy_axis": "[0.27 −0.07 1]", "hard_axis": "[1 0.07 −0.22]", "direction_is_clear_of_the_known_error": false, "orbital_moments_μB": {"spins along [0.27 −0.07 1]": {"V": -0.037}, "spins along [−0.02 1 0.03]": {"V": -0.037}}}, "structure": {"cell": {"a": 8.212, "b": 5.167, "c": 7.846, "beta": 94.23}, "sites": [["K", "2a", 0, 0, 0], ["V", "2c", 0, 0, 0.5], ["S", "4i", 0.3711, 0, 0.7011], ["O", "4i", 0.2421, 0, 0.5611], ["O", "4i", 0.3128, 0, 0.8705], ["O", "8j", 0.0225, 0.2673, 0.3186]], "relaxed_in": "r²SCAN+U (U = 1 eV on V)", "starting_structure": "a calculated one from the Materials Cloud three-dimensional crystals database, as copied in the data set Massive Atomic Diversity"}, "ground_state": {"method": "r²SCAN+U", "program": "dft", "energy_above_hull_meV_per_atom": 0, "magnetic_order": "antiferromagnetic", "kind_of_order_is_decided_in_this_method": false}, "notes_on_the_results": {"notes": ["These values may be far off, even in sign, since it is an insulator whose V has 2 of one spin's d orbitals, and none of the other's, over 80% full.", "The easiest direction comes out as [0.27 −0.07 1]. Spins along [−0.02 1 0.03] cost 0.0184 meV per magnetic atom more, and along [1 0.07 −0.22], the hardest, 0.1299. The barrier between the first two is K = 0.0178 MJ/m³. K is less than semilocal functionals usually miss by in an insulator, so which direction is easier isn't settled. The order has less symmetry than the crystal, and this is for the domain whose spins are reversed by the shortest step along [110] and kept by that along [1 −1 0].", "In meV per magnetic atom, the energy along [−0.02 1 0.03] less that along [0.27 −0.07 1] is made of +0.0139 from spin–orbit coupling in second variation and +0.0045 from the dipolar fields between the atoms (without a sample's shape). Half the change in each element's spin–orbit energy is K +0.0000, V +0.0157, S −0.0009, O −0.0010. That splits what two elements cause together equally between them, and would add up to the first part if second order were exact.", "Orbital moments are means over a site's atoms, projected on orthogonalised (Löwdin) atomic orbitals, in second variation, and positive where parallel to the atom's spin.", "The dipolar part is summed over the spin density of the run without spin–orbit coupling. It leaves out each atom's field on itself, taking an atom to be all the points that lie nearest to it. With touching spheres as the atoms, it would be +0.0044 meV per magnetic atom, in place of +0.0045.", "In its projected form, r²SCAN sees the spin density only along the direction that is being tested, so a tilt of the spins away from that direction has no exchange field.", "The finest k-mesh has 360 points, with a smearing of 0.05 eV. The directions are compared by their free energies at that smearing. The PAW data and the cutoff, of 594 eV, are the defaults of the DFT code.", "The remaining notes are on the crystal's structure and ground state.", "The magnetic order is undecided, since the lowest states are too close to rank with confidence.", "The gap depends on the order: in r²SCAN+U and on the same k-points, another state, with a net moment of 2.0 μB per formula unit, has a gap that is 0.38 eV narrower."]}, "run_times": {"this_property": ["r²SCAN single point (24 atoms, 45 k-points, spin-polarised): 47 s on 4 vCPUs (Intel Xeon).", "NumPy and SciPy, dipolar sum over the spin density: 16 s on 4 vCPUs (Intel Xeon).", "r²SCAN single point with force-theorem magnetic anisotropy, continued from the converged state (24 atoms, 45 k-points, 360-point k-mesh for the non-self-consistent bands, spin-polarised): 8.2 min on 4 vCPUs (Intel Xeon).", "Together these used 37 vCPU-minutes."]}}